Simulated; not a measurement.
{"formula": "AgAlTe2", "space_group": "I-42d", "property": "infrared spectrum", "method": {"name": "r²SCAN+rVV10, from the harmonic vibrations at Γ and the Born charges, with the response to a field in r²SCAN", "program": "dft", "known_error": "In our tests of r²SCAN on 200 measured infrared and Raman lines of 41 crystals, half of the frequencies were within 1.6% and nine in ten within 7%, soft ones worst, but no intensity was compared with a measurement."}, "notes": ["By symmetry, the optical modes are A1 + 3B1, seen in Raman spectra alone; 3B2 + 6E, seen in both Raman and infrared spectra; and 2A2, seen in neither.", "The lines are at their harmonic, transverse frequencies. Stability away from Γ wasn't calculated. Only some are described one by one, mostly the strongest. Intensities are areas, averaged over directions and for a mole of the formula as it's written. A relative one has the largest as 100, and is null where symmetry forbids the line. Brackets give the direction of the field that is absorbed. Only the main shares of the kinetic energy are given. A line with no motion named may still stretch bonds.", "The values leave out spin–orbit coupling.", "The remaining notes are on the crystal's structure and ground state.", "r²SCAN+rVV10 puts Cu's and Ag's filled d levels too high, so such a compound's gap is typically 0.6 to 1.1 eV too narrow, and can close.", "With spin–orbit coupling a gap in r²SCAN+rVV10 is usually too narrow, so it needn't be nearer the real one than the gap without."], "caution": "Some of these results are doubtful; see the notes after them.", "values": {"infrared_active_lines": 9, "strongest_line_cm-1": 316, "its_intensity_km_per_mol": 296, "total_intensity_km_per_mol": 842, "highest_polar_longitudinal_frequency_cm-1": 333, "lines": [{"frequency_cm-1": 29, "symmetry": "E (⊥ c)", "relative_intensity": 0, "raman_active": true, "kinetic_energy": "Ag 55%, Te 43%"}, {"frequency_cm-1": 120, "symmetry": "E (⊥ c)", "relative_intensity": 7, "raman_active": true, "kinetic_energy": "Ag 50%, Te 46%", "motion": "stretches Ag–Te"}, {"frequency_cm-1": 133, "symmetry": "B2 (∥ c)", "relative_intensity": 7, "raman_active": true, "kinetic_energy": "Te 67%, Ag 31%", "motion": "stretches Ag–Te"}, {"frequency_cm-1": 136, "symmetry": "E (⊥ c)", "relative_intensity": 4, "raman_active": true, "kinetic_energy": "Te 59%, Ag 41%", "motion": "stretches Ag–Te"}, {"frequency_cm-1": 288, "symmetry": "B2 (∥ c)", "relative_intensity": 93, "raman_active": true, "kinetic_energy": "Al 80%, Te 20%", "motion": "stretches Al–Te"}, {"frequency_cm-1": 294, "symmetry": "E (⊥ c)", "relative_intensity": 71, "raman_active": true, "kinetic_energy": "Al 84%, Te 16%", "motion": "stretches Al–Te"}, {"frequency_cm-1": 316, "symmetry": "E (⊥ c)", "relative_intensity": 100, "raman_active": true, "kinetic_energy": "Al 91%", "motion": "stretches Al–Te"}, {"frequency_cm-1": 318, "symmetry": "B1", "relative_intensity": null, "raman_active": true, "kinetic_energy": "Al 94%", "motion": "stretches Al–Te"}], "all_absorbing_lines_cm-1": [29, 56, 75, 120, 133, 136, 288, 294, 316], "their_relative_intensities": [0, 0, 1, 7, 7, 4, 93, 71, 100]}, "structure": {"cell": {"a": 6.346, "c": 12.017}, "sites": [["Ag", "4a", 0, 0, 0], ["Al", "4b", 0, 0, 0.5], ["Te", "8d", 0.2708, 0.25, 0.125]], "relaxed_in": "r²SCAN+rVV10", "starting_structure": "a measured one from the Crystallography Open Database"}, "ground_state": {"method": "r²SCAN+rVV10", "program": "dft", "energy_above_hull_meV_per_atom": 0, "magnetic_order": "none"}, "notes_on_the_results": {"notes": ["The second strongest line, at 288 cm⁻¹, is 93% as strong as the strongest, so a small error could make them change places.", "The Born charges, as means over directions and each element's atoms, are 1.06 for Ag, 2.46 for Al and −1.76 for Te."]}, "run_times": {"this_property": ["r²SCAN+rVV10 finite-difference Γ-point phonons with their ground state (8 atoms, 75 k-points): 3.0 min on 16 vCPUs (AMD EPYC).", "r²SCAN DFPT permittivity and Born charges with their ground state (8 atoms, 75 k-points, 768-point k-mesh for the field's response in a reduced basis): 4.2 min on 16 vCPUs (AMD EPYC).", "Together these used 1.9 vCPU-hours."]}}